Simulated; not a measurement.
{"formula": "LaNi5Cu7", "space_group": "Imm2", "property": "plasma frequency and Fermi velocity", "method": {"name": "r²SCAN", "program": "The DFT code and BoltzTraP2 26.3.1", "known_error": "In our tests on 28 metals, its plasma frequencies missed the measured ones by 13% in the median and were mostly too high, most of all in the magnets Fe and FeSn, at 1.7 and 2.6 times the measured."}, "notes": ["BoltzTraP2 interpolated the bands from 591 irreducible k-points. The sums over the Fermi surface are at 300 K, without spin–orbit coupling. The plasma frequency is Drude's, unscreened. All electrons are taken to have one mean free path λ, which isn't calculated. Correlations that make electrons heavier are left out."], "values": {"plasma_frequency_eV": 3.49, "rms_fermi_velocity_1e5_m_per_s": 3.16, "resistivity_times_mean_free_path_1e-16_ohm_m2": 13.5, "lowest_plasma_frequency_eV": 3.21, "highest_plasma_frequency_eV": 3.74, "resistivity_times_mean_free_path_along_best_axis_1e-16_ohm_m2": 11.7, "resistivity_times_mean_free_path_along_worst_axis_1e-16_ohm_m2": 16.2}, "structure": {"cell": {"a": 4.745, "b": 8.359, "c": 8.353}, "sites": [["La", "2a", 0, 0, 0], ["Ni", "2b", 0, 0.5, 0.2715], ["Ni", "8e", 0.2498, 0.2484, 0.7531], ["Cu", "2a", 0, 0, 0.3566], ["Cu", "2a", 0, 0, 0.6485], ["Cu", "2b", 0, 0.5, 0.7368], ["Cu", "4d", 0, 0.2684, 0.5029], ["Cu", "4d", 0, 0.3559, 0.0049]], "relaxed_in": "r²SCAN", "starting_structure": "a calculated one from the Alexandria database"}, "ground_state": {"method": "r²SCAN", "program": "dft", "energy_above_hull_meV_per_atom": 43, "magnetic_order": "none"}, "notes_on_the_results": {"notes": ["The plasma frequency is 3.74 eV along a, 3.49 along b and 3.21 along c, with a root mean square of 3.49. On their own k-mesh, these sums have 0.59 states per eV and atom at the Fermi level.", "The resistivity times λ is 11.7 × 10⁻¹⁶ Ω m² along a, 13.2 along b and 16.2 along c, with a harmonic mean of 13.5."]}, "run_times": {"this_property": ["r²SCAN single point with band energies, 5 runs (13 atoms, 320 k-points): from 20 s (bands at 89 k-points) to 56 s (bands at 591 k-points) on 16 vCPUs (AMD EPYC), summing to 3.3 min.", "BoltzTraP2, band interpolation and Boltzmann transport, 3 runs (13 atoms, 9 bands): from 3 s (89 irreducible k-points) to 5 s (591 irreducible k-points) on 4 vCPUs (AMD EPYC), summing to 11 s.", "Together these used 53 vCPU-minutes."]}}